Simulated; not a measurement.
{"formula": "Pb2CdO2IBr", "space_group": "Cm", "property": "Bader charges", "method": {"name": "r²SCAN+rVV10, with Bader's analysis of the density", "program": "our DFT code", "known_error": "In our tests on over 100 crystals, our DFT code's and VASP's mean charges of an element differed by 0.01 e in the median, and by about 0.3 e at most, in perchlorates, where our DFT code's match a calculation with all the electrons."}, "notes": ["A Bader charge is not an oxidation state: in a salt it's usually smaller, and in an alloy it also counts how the atoms share the space.", "Our own script averages the atoms' charges, and gives any maximum of the density on a bond between two like atoms of a non-metal or metalloid to those atoms.", "The values leave out spin–orbit coupling.", "The remaining notes are on the crystal's structure and ground state.", "The gap of an oxide of Zn, Cd, In or tetravalent Sn in r²SCAN+rVV10 is often half the real one.", "With spin–orbit coupling a gap in r²SCAN+rVV10 is usually too narrow, so it needn't be nearer the real one than the gap without."], "values": {"mean_charges_e": {"Pb": 1.28, "Cd": 1.13, "O": -1.23, "I": -0.57, "Br": -0.66}, "mean_basin_volumes_Å3": {"Pb": 24.9, "Cd": 16.3, "O": 14.0, "I": 40.8, "Br": 34.6}}, "structure": {"cell": {"a": 12.45, "b": 3.955, "c": 8.195, "beta": 122.82}, "sites": [["Pb", "2a", 0, 0, 0], ["Pb", "2a", 0.3805, 0, 0.561], ["Cd", "2a", 0.1874, 0, 0.7695], ["O", "2a", -0.0027, 0, 0.716], ["O", "2a", 0.3822, 0, 0.8409], ["I", "2a", 0.765, 0, 0.1035], ["Br", "2a", 0.6232, 0, 0.4781]], "relaxed_in": "r²SCAN+rVV10", "starting_structure": "a calculated one from the Open Quantum Materials Database"}, "ground_state": {"method": "r²SCAN+rVV10", "program": "our DFT code", "energy_above_hull_meV_per_atom": 5, "magnetic_order": "none"}, "run_times": {"this_property": ["Our DFT code, r²SCAN+rVV10 single point with Bader charges (7 atoms, 240 k-points): 41 s on 4 vCPUs (Intel Xeon)."]}}